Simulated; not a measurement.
{"fragment": "HMe-amd", "formula": "C4H10N2", "abbreviations": {"HMe-amd": "N,N'-dimethylacetamidine, C4H10N2"}, "face": "CoSi₂(110)", "about": "Part of a network of reactions for the thermal atomic layer deposition of CoSi2 on itself. The slab was cut from the crystal at rev-vdW-DF2's lattice (a = 5.349 Å), and is 7.6 Å thick, with its lowest 60% of atoms held and Co and Si outermost. In rev-vdW-DF2 its surface energy is 16% above that of the lowest face that was tried, (111), at chemical potentials midway between those of the film's equilibria with its two neighbouring solids. In rev-vdW-DF2's tests of this slab with Cl, CO and an adatom, a finer k-mesh than the energies' moved an energy of adsorption by up to 0.03 eV (1.8%), a wider cell (where the site was the same) by 0.02 eV (1.3%), and more held layers by 0.03 eV (1.8%), where the percentages are of those energies' mean size.", "method": "Plane-wave PAW DFT. rev-vdW-DF2 made the structures and vibrations, from starts that learned potentials proposed, and r²SCAN+rVV10, optB88-vdW and RPBE are single points on those structures. optB88-vdW is close kin to rev-vdW-DF2, so their agreement shows little, and RPBE has no dispersion, so it binds large fragments too weakly. A star marks what is adsorbed. Each fragment is alone in its cell on a clean face, where a film that grows is crowded and rough. Energies are electronic, with no zero-point energy unless they say so. The slab is Co30Si60, with its lowest 54 atoms held, in a cell of 1.21 nm² by 25 Å, with a dipole correction. Its k-mesh is 2×2 shifted for structures and 3×3 shifted for energies, which are extrapolated from a Gaussian smearing of 0.2 eV. Each energy had a search for lower electronic states. rev-vdW-DF2's also tested for a magnet, and the other methods have spin only where it found one. Free molecules and solids were relaxed in rev-vdW-DF2 too, in cells and meshes of their own, and each method has one cutoff for them and the slab. Atoms count as bonded within 1.22 times the sum of their covalent radii plus 0.1 Å, and hollows of different stacking aren't told apart. Wavenumbers are with the slab held still, so by the reduced mass the stretch of a bond to one of its atoms is too low, by up to about half where that atom is much the lighter.", "search": "The learned potential PET-MAD relaxed 112 starts, which were made by docking it at random sites. It then tried 96 changes to the lowest. Another learned potential relaxed 144 more starts. DFT relaxed 5 of the proposed structures.", "known_errors": ["Against 9 binding energies of H, O and small molecules on Ru, Rh and Ir, derived from measurements, the mean absolute error was 0.33 eV (29% of the mean size) in rev-vdW-DF2, 0.49 (43%) in r²SCAN+rVV10, 0.33 (29%) in optB88-vdW and 0.29 (25%) in RPBE. In rev-vdW-DF2, all of them were too strong. RPBE's error is mostly that of NH₃ and two alkanes, which it binds too weakly or not at all. In rev-vdW-DF2, 7 differences between them of over 0.2 eV (0.61 on average) were 25% off, and 100% had the right sign. So rev-vdW-DF2 missed our pass mark (0.2 eV and 25%, with differences under 50% off and 85% right in sign). Trends between faces are barely tested. No measured case had a halogen, a precursor or a large ligand, or was on Mo or a compound.", "A random 75 early fragments were searched again, about three times as hard and from another seed. In rev-vdW-DF2 that found a state over 0.1 eV lower (3% of a mean formation energy) in 6 of them, by at most 0.8 eV. The larger ones among them had had about 50 to 65 starts on PET-MAD, where later ones have 112."], "first_starts_that_became_something_else_on_PET-MAD": {"CH3CNHCH3* + CH3N*": 1}, "adsorption_energy_eV": {"reaction": "HMe-amd(g) → HMe-amd*", "rev-vdW-DF2": -1.89, "r²SCAN+rVV10": -2.12, "optB88-vdW": -2.0, "RPBE": -0.5, "range": "1.62 eV, 100% of their mean size (0.23 eV without RPBE)", "signs": "agree"}, "formation_energy_eV": {"reaction": "4 CH4(g) + 2 NH3(g) → HMe-amd* + 6 H2(g)", "rev-vdW-DF2": 2.66, "r²SCAN+rVV10": 3.03, "optB88-vdW": 2.49, "RPBE": 4.83, "range": "2.34 eV, 72% of their mean size (0.54 eV without RPBE)", "signs": "agree"}, "desorption": {"about": "Whole, by detailed balance with an ideal gas, assuming that every collision sticks with no barrier, on 15 sites a nm². It may react sooner. The adsorbate's atoms vibrate harmonically on a rigid slab, with imaginary modes and those under 50 cm⁻¹ raised to that, which understates the entropy of what is loosely bound.", "°C": [200, 300, 400], "rev-vdW-DF2_zero_point_change_on_adsorbing_eV": 0.07, "free_energy_of_adsorption_at_10_Pa_eV": {"rev-vdW-DF2": [-0.34, -0.02, 0.29], "r²SCAN+rVV10": [-0.57, -0.25, 0.06], "optB88-vdW": [-0.45, -0.14, 0.17]}, "log10_rate_constant_per_s": {"rev-vdW-DF2": [0.3, 3.7, 6.0], "r²SCAN+rVV10": [-2.1, 1.7, 4.3], "optB88-vdW": [-0.9, 2.7, 5.2], "range": [2.4, 2.0, 1.7]}, "unbound_at_this_structure_or_too_weakly_bound_for_a_rate_in": ["RPBE"]}, "in_rev-vdW-DF2": {"bonded": "N to 1 Si; C to 1 Si; N to 1 Co", "bonds_to_the_slab_Å": {"N5–Si(s)": [1.77], "C6–Si(s)": [1.94], "N11–Co(s)": [2.1]}, "own_bonds_Å": {"C1–N5": 1.46, "N5–C6": 1.44, "C6–C7": 1.52, "C6–N11": 1.56, "N11–C13": 1.48}, "bader_charge_e": -1.22, "bader_charges_e": {"C1": 0.33, "N5": -1.4, "C6": 0.0, "C7": 0.01, "N11": -0.94, "C13": 0.3}, "work_function_eV": {"clean": 5.09, "with_it": 4.13}, "d_band_centre_of_the_bonded_atoms_when_clean_eV": -1.17, "largest_move_of_a_slab_atom_Å": 0.38, "wavenumbers_cm-1": "60 80 132 155 183 200 235 254 283 307 327 343 372 472 519 659 724 871 967 995 1016 1048 1066 1091 1115 1126 1174 1200 1350 1376 1393 1401 1421 1422 1436 1445 1451 1454 2895 2930 2938 2956 3001 3005 3009 3014 3039 3242", "poses_and_their_eV_above_it_on_the_structures_mesh": [["N to 1 Si; C to 1 Si; N to 1 Co", 0.0], ["N to 1 Si; C to 1 Si; N to 1 Co", 0.21], ["N to 1 Co and 1 Si; C to 1 Co; N to 1 Si", 0.23], ["N to 1 Co", 0.38], ["N to 1 Co and 1 Si; C to 1 Si; N to 1 Co", 0.4]], "structure_Å": "C1 0.00 0.00 2.84; H2 1.04 0.26 2.60; H3 0.02 -0.99 3.34; H4 -0.38 0.75 3.56; N5 -0.79 -0.03 1.61; C6 -2.17 -0.44 1.69; C7 -2.96 0.27 2.79; H8 -4.02 -0.02 2.76; H9 -2.90 1.35 2.61; H10 -2.57 0.06 3.80; N11 -2.27 -1.99 1.80; H12 -1.30 -2.31 1.70; C13 -2.83 -2.58 3.03; H14 -2.71 -3.67 2.96; H15 -3.90 -2.36 3.10; H16 -2.32 -2.22 3.94; Si(s) -0.08 0.31 0.02; Si(s) -2.95 -0.28 -0.07; Co(s) -3.23 -2.71 0.08"}, "run_times": ["a search for a fragment's poses with the learned potential PET-MAD (106 atoms): 1,246 s on 16 vCPUs (Intel Xeon).", "relaxations with a learned potential, and not DFT (106 atoms): 30 s on one shared H100.", "rev-vdW-DF2 relaxation of a slab, 6 runs (90 to 106 atoms): 25 to 264 s each on 16 vCPUs (AMD EPYC, Intel Xeon).", "rev-vdW-DF2 single point on a slab, with a search for lower electronic states, 3 runs (90 to 106 atoms): 59 to 470 s each on 16 vCPUs (AMD EPYC, Intel Xeon).", "r²SCAN+rVV10 single point on a slab, with a search for lower electronic states, 2 runs (90 to 106 atoms): 132 to 370 s each on 16 vCPUs (AMD EPYC, Intel Xeon).", "optB88-vdW single point on a slab, with a search for lower electronic states, 2 runs (90 to 106 atoms): 89 to 154 s each on 16 vCPUs (Intel Xeon).", "RPBE single point on a slab, with a search for lower electronic states, 2 runs (90 to 106 atoms): 38 to 154 s each on 16 vCPUs (AMD EPYC, Intel Xeon).", "rev-vdW-DF2 force constants of an adsorbate by finite differences in the DFT code, 3 runs (106 atoms): 493 to 780 s each on 16 vCPUs (AMD EPYC, Intel Xeon)."]}